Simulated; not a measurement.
{"series": "Adatoms on Ru(0001) with Bi in a quarter of its top layer", "what_changes": "the adatom", "about": "These values are gathered from the members' own records, and the series may have further members that aren't given here. A pair of members is compared in the methods that have both. The methods disagree on it if two put it in opposite orders, each by more than any stated margin, and it's otherwise too close to tell if one is within that margin. Signs are counted likewise. A percentage is null where the mean size is within the margin. Agreement between methods doesn't show that they're right.", "quantities": [{"quantity": "barrier for hopping, in the easiest direction, in eV", "methods_and_checks": ["Plane-wave PAW in the DFT code. Sites and paths were searched on a learned potential that was corrected to each member's first method, and were converged in every semilocal one, while any hybrid's values are single points. A barrier for hopping is the highest saddle on the lowest route that was found from the adatom's lowest site to a copy of it, less that site's energy. On flat faces, mostly of metals, r²SCAN+rVV10's barriers have a median error of 26% against 87 measurements, which misses our mark of 20%. No strained, capped, alloyed or partly covered metal was among them."], "members": [{"member": "Co", "note": "Its own record lists a doubt, and the adatom is only metastable on the surface. A rearranged structure has an adsorption energy of -6.76 eV in PBEsol.", "PBEsol": 0.953, "r²SCAN+rVV10": 0.806, "RPBE": 0.844}, {"member": "Cu", "note": "Its own record lists a doubt.", "PBEsol": 0.663, "r²SCAN+rVV10": 0.655, "RPBE": 0.551}, {"member": "Ru", "note": "Its own record lists a doubt.", "PBEsol": 1.027, "r²SCAN+rVV10": 0.941, "RPBE": 1.031}], "agreement": {"margin": 0.02, "all methods": {"on_each_member's_sign": {"agree": 3, "disagree": 0}, "on_each_pair's_order": {"agree": 3, "disagree": 0}}, "r²SCAN+rVV10 against PBEsol": {"on_each_member's_sign": {"agree": 3, "disagree": 0}, "on_each_pair's_order": {"agree": 3, "disagree": 0}, "mean_difference": -0.0803, "mean_absolute_difference_as_percent_of_the_mean_size": 9.1, "mean_absolute_difference_in_changes_between_members_as_percent_of_their_mean_size": 38.2}, "RPBE against PBEsol": {"on_each_member's_sign": {"agree": 3, "disagree": 0}, "on_each_pair's_order": {"agree": 3, "disagree": 0}, "mean_difference": -0.0723, "mean_absolute_difference_as_percent_of_the_mean_size": 8.5, "mean_absolute_difference_in_changes_between_members_as_percent_of_their_mean_size": 31.9}}}, {"quantity": "barrier for exchange with a surface atom, in eV", "methods_and_checks": ["Plane-wave PAW in the DFT code. Sites and paths were searched on a learned potential that was corrected to each member's first method, and were converged in every semilocal one, while any hybrid's values are single points. In an exchange the adatom takes a surface atom's place, and that atom becomes the adatom. On flat faces, mostly of metals, r²SCAN+rVV10's barriers have a median error of 26% against 87 measurements, which misses our mark of 20%. No strained, capped, alloyed or partly covered metal was among them."], "members": [{"member": "Co", "note": "Its own record lists a doubt, and the adatom is only metastable on the surface. A rearranged structure has an adsorption energy of -6.76 eV in PBEsol.", "PBEsol": 0.755, "r²SCAN+rVV10": 0.68, "RPBE": 0.601}, {"member": "Cu", "note": "Its own record lists a doubt.", "PBEsol": 0.814, "r²SCAN+rVV10": 0.703, "RPBE": 0.641}, {"member": "Mo", "note": "Its own record lists a doubt, and the adatom is only metastable on the surface. A rearranged structure has an adsorption energy of -8.12 eV in PBEsol.", "PBEsol": 1.073, "r²SCAN+rVV10": 0.853, "RPBE": 0.894}, {"member": "Ru", "note": "Its own record lists a doubt.", "PBEsol": 0.775, "r²SCAN+rVV10": 0.653, "RPBE": 0.668}], "agreement": {"margin": 0.02, "all methods": {"on_each_member's_sign": {"agree": 4, "disagree": 0}, "on_each_pair's_order": {"agree": 4, "disagree": 2}}, "r²SCAN+rVV10 against PBEsol": {"on_each_member's_sign": {"agree": 4, "disagree": 0}, "on_each_pair's_order": {"agree": 5, "disagree": 0, "too_close_to_tell": 1}, "mean_difference": -0.132, "mean_absolute_difference_as_percent_of_the_mean_size": 15.5, "mean_absolute_difference_in_changes_between_members_as_percent_of_their_mean_size": 44.9}, "RPBE against PBEsol": {"on_each_member's_sign": {"agree": 4, "disagree": 0}, "on_each_pair's_order": {"agree": 4, "disagree": 1, "too_close_to_tell": 1}, "mean_difference": -0.153, "mean_absolute_difference_as_percent_of_the_mean_size": 17.9, "mean_absolute_difference_in_changes_between_members_as_percent_of_their_mean_size": 23.7}}}, {"quantity": "adsorption energy, in eV", "methods_and_checks": ["Plane-wave PAW in the DFT code. Sites and paths were searched on a learned potential that was corrected to each member's first method, and were converged in every semilocal one, while any hybrid's values are single points. An adsorption energy is from the clean slab and the free atom, and is negative where the atom binds. Against 26 measured adsorption energies of metal atoms, nearly all on metals, r²SCAN+rVV10's median error is 26% (0.53 eV; always guessing the measured median gives 15%), and it binds too strongly in 21. That misses our mark of 10%."], "members": [{"member": "Co", "note": "Its own record lists a doubt, and the adatom is only metastable on the surface. A rearranged structure has an adsorption energy of -6.76 eV in PBEsol.", "PBEsol": -4.427, "r²SCAN+rVV10": -3.56, "RPBE": -3.149}, {"member": "Cu", "note": "Its own record lists a doubt.", "PBEsol": -3.311, "r²SCAN+rVV10": -3.242, "RPBE": -2.447}, {"member": "Mo", "note": "Its own record lists a doubt, and the adatom is only metastable on the surface. A rearranged structure has an adsorption energy of -8.12 eV in PBEsol.", "PBEsol": -5.559, "r²SCAN+rVV10": -4.363, "RPBE": -4.284}, {"member": "Ru", "note": "Its own record lists a doubt.", "PBEsol": -5.855, "r²SCAN+rVV10": -4.736, "RPBE": -4.426}, {"member": "W", "note": "Its own record lists a doubt, and the adatom is only metastable on the surface. A rearranged structure has an adsorption energy of -10.11 eV in PBEsol.", "PBEsol": -6.995, "r²SCAN+rVV10": -6.024, "RPBE": -5.69}], "agreement": {"margin": 0.02, "all methods": {"on_each_member's_sign": {"agree": 5, "disagree": 0}, "on_each_pair's_order": {"agree": 10, "disagree": 0}}, "r²SCAN+rVV10 against PBEsol": {"on_each_member's_sign": {"agree": 5, "disagree": 0}, "on_each_pair's_order": {"agree": 10, "disagree": 0}, "mean_difference": 0.844, "mean_absolute_difference_as_percent_of_the_mean_size": 16.1, "mean_absolute_difference_in_changes_between_members_as_percent_of_their_mean_size": 28.5}, "RPBE against PBEsol": {"on_each_member's_sign": {"agree": 5, "disagree": 0}, "on_each_pair's_order": {"agree": 10, "disagree": 0}, "mean_difference": 1.23, "mean_absolute_difference_as_percent_of_the_mean_size": 23.5, "mean_absolute_difference_in_changes_between_members_as_percent_of_their_mean_size": 13.2}}}]}